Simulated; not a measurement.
{"formula": "C8H4F3NO3", "space_group": "Pnma", "property": "electric field gradients and quadrupole couplings", "method": {"name": "r²SCAN+rVV10", "program": "dft", "known_error": "In our tests on 74 crystals, 83 quadrupole couplings of various elements lay typically 10% from the measured ones, and within 25% four times in five, though small ones can be far off."}, "notes": ["The gradients are for atoms at rest. Vzz is the tensor's principal value of largest size. A coupling is the size of eQVzz/h, for the isotope's tabulated quadrupole moment Q (Stone, IAEA, INDC(NDS)-0833, 2021). A site's number counts its element's sites in the structure's order.", "Our tests had no ²H, and no ¹⁴N in a molecule. Where water or a CH₃, NH₃ or NH₄ group turns, a measured coupling is an average, and can be far smaller.", "The remaining notes are on the crystal's structure and ground state.", "In a crystal of molecules, the gap in r²SCAN+rVV10 was typically 35 to 45% narrower than by G₀W₀ in our tests."], "structure": {"cell": {"a": 11.693, "b": 6.349, "c": 10.602}, "sites": [["C", "4c", 0.0139, 0.25, 0.0971], ["C", "4c", 0.0435, 0.25, 0.9704], ["C", "4c", 0.3126, 0.25, 0.4579], ["C", "4c", 0.345, 0.25, 0.5832], ["C", "4c", 0.3626, 0.25, 0.2335], ["C", "4c", 0.3986, 0.25, 0.3665], ["C", "4c", 0.4564, 0.25, 0.1295], ["C", "4c", 0.459, 0.25, 0.6214], ["H", "4c", 0.0812, 0.25, 0.1668], ["H", "4c", 0.1327, 0.25, 0.9425], ["H", "4c", 0.2234, 0.25, 0.431], ["H", "4c", 0.4802, 0.25, 0.7207], ["O", "4c", 0.1554, 0.25, 0.6456], ["O", "4c", 0.2637, 0.25, 0.1996], ["O", "4c", 0.2857, 0.25, 0.7907], ["N", "4c", 0.2556, 0.25, 0.6802], ["F", "4c", 0.4089, 0.25, 0.0163], ["F", "8d", 0.0241, 0.0794, 0.3605]], "relaxed_in": "r²SCAN+rVV10", "starting_structure": "a measured one from the Crystallography Open Database"}, "values": {"sites": {"C1": {"Vzz_1e21_V_per_m2": 4.17, "asymmetry": 0.21}, "C2": {"Vzz_1e21_V_per_m2": 3.18, "asymmetry": 0.17}, "C3": {"Vzz_1e21_V_per_m2": 3.9, "asymmetry": 0.23}, "C4": {"Vzz_1e21_V_per_m2": -3.04, "asymmetry": 0.64}, "C5": {"Vzz_1e21_V_per_m2": 4.45, "asymmetry": 0.21}, "C6": {"Vzz_1e21_V_per_m2": 2.01, "asymmetry": 0.62}, "C7": {"Vzz_1e21_V_per_m2": -3.88, "asymmetry": 0.08}, "C8": {"Vzz_1e21_V_per_m2": 4.1, "asymmetry": 0.29}, "H1": {"Vzz_1e21_V_per_m2": 2.77, "asymmetry": 0.05, "isotope": "2H", "quadrupole_coupling_size_MHz": 0.191, "highest_NQR_line_MHz": 0.146}, "H2": {"Vzz_1e21_V_per_m2": 2.76, "asymmetry": 0.05, "isotope": "2H", "quadrupole_coupling_size_MHz": 0.191, "highest_NQR_line_MHz": 0.145}, "H3": {"Vzz_1e21_V_per_m2": 2.83, "asymmetry": 0.02, "isotope": "2H", "quadrupole_coupling_size_MHz": 0.195, "highest_NQR_line_MHz": 0.148}, "H4": {"Vzz_1e21_V_per_m2": 2.78, "asymmetry": 0.02, "isotope": "2H", "quadrupole_coupling_size_MHz": 0.192, "highest_NQR_line_MHz": 0.145}, "O1": {"Vzz_1e21_V_per_m2": -22.1, "asymmetry": 0.67, "isotope": "17O", "quadrupole_coupling_size_MHz": 13.7, "highest_NQR_line_MHz": 3.83}, "O2": {"Vzz_1e21_V_per_m2": -18.7, "asymmetry": 0.36, "isotope": "17O", "quadrupole_coupling_size_MHz": 11.6, "highest_NQR_line_MHz": 3.38}, "O3": {"Vzz_1e21_V_per_m2": -22.5, "asymmetry": 0.6, "isotope": "17O", "quadrupole_coupling_size_MHz": 13.9, "highest_NQR_line_MHz": 3.94}, "N": {"Vzz_1e21_V_per_m2": -2.44, "asymmetry": 0.08, "Vzz_axis": "at 61° to its shortest bond (to O)", "isotope": "14N", "quadrupole_coupling_size_MHz": 1.2, "highest_NQR_line_MHz": 0.926}, "F1": {"Vzz_1e21_V_per_m2": 27.5, "asymmetry": 0.04}, "F2": {"Vzz_1e21_V_per_m2": 27.1, "asymmetry": 0.02}}}, "ground_state": {"method": "r²SCAN+rVV10", "program": "dft", "energy_above_hull_meV_per_atom": 431, "magnetic_order": "none"}, "notes_on_the_results": {"notes": ["Among the atoms of N, Vzz lies along 2 different directions.", "By Löwdin's projections, N's p orbital along the axis of Vzz holds 1.13 electrons, and the two across it 1.06 each on average. These counts move charge from anions to cations, so they compare only between sites with like neighbours, and to about 0.03 electron. In our tests an imbalance of under 0.2 electron followed the gradient poorly.", "The remaining notes are on the crystal's structure and ground state.", "Its volume ends 8% smaller than in the measured structure from which it began. The calculation leaves out thermal and zero-point expansion."]}, "run_times": {"this_property": ["r²SCAN+rVV10 single point with electric field gradients (76 atoms, 54 k-points): 36 s on 16 vCPUs (Intel Xeon).", "r²SCAN+rVV10 single point (76 atoms, 54 k-points): 53 s on 16 vCPUs (Intel Xeon).", "Together these used 24 vCPU-minutes."]}}